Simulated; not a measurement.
{"formula": "NaAl(CO3)(OH)2", "space_group": "Imma", "property": "lattice thermal conductivity", "of": {"temperature_K": 600}, "method": {"name": "the phonons' Boltzmann equation with three-phonon, four-phonon and isotope scattering, and wave-like tunnelling between branches, on forces from r²SCAN", "program": "The DFT code, phono3py 4.13 and FourPhonon 1.3, with our own scripts for the force constants", "known_error": "In our tests near 300 K, some in PBEsol, crystals that were too anharmonic for this method or had imaginary modes came out at 0.3 to 4 times the measured value."}, "notes": ["An element's sites are numbered in the order in which the structure lists them.", "Wavevectors q are in the reciprocal axes of the conventional cell.", "The remaining notes are on the crystal's structure and ground state.", "The gap in r²SCAN is typically 20 to 30% too narrow, by our tests."], "caution": "Some of these results are doubtful; see the notes after them.", "values": {"conductivity_W_per_m_K": null}, "structure": {"cell": {"a": 5.578, "b": 6.729, "c": 10.381}, "sites": [["Na", "4a", 0, 0, 0], ["Al", "4c", 0.25, 0.25, 0.25], ["H", "8h", 0, 0.0503, 0.72], ["C", "4e", 0, 0.25, 0.4982], ["O", "4e", 0, 0.25, 0.6192], ["O", "8h", 0, 0.0676, 0.2246], ["O", "8i", 0.2018, 0.25, 0.4351]], "relaxed_in": "r²SCAN", "starting_structure": "a measured one from the Crystallography Open Database"}, "ground_state": {"method": "r²SCAN", "program": "dft", "energy_above_hull_meV_per_atom": 0, "magnetic_order": "none"}, "notes_on_the_results": {"notes": ["The conductivity isn't settled, since the calculation gives its phonons a mean width of 8.9% of their frequencies, which is too wide for the method, whose limit is 8%. That width may be the method's error, since the crystal has stiff bonds, with phonons up to 3455 cm⁻¹, and where such bonds swing, as in a molecular ion, this method can overstate four-phonon scattering. Without four-phonon scattering, whose calculated rates are unsure once they are so high, the mean width would be 4.1%. The fitted force constants give no imaginary phonon.", "The solution itself came to 2.12 W/(m K), as a mean over directions. That and the figures below may be far off, and count as no values. In our tests, crystals that were too anharmonic mostly came out at 0.4 to 0.9 times their measured conductivities, but CuI at 4 times. The force constants were fitted to the forces in 70 randomly displaced supercells, with Born charges found by perturbation theory with r²SCAN.", "By direction, the solution came to 3.66 W/(m K) along a, 1.44 along b and 1.25 along c.", "The heat capacity is 3.29 MJ/(m³ K). In displacements as large as classical thermal motion's, the cubic forces are 20% of the harmonic ones. The strongest bonds set that figure, which says little of a loosely held atom. Over all the modes, most of which carry little heat, the phonons' widths are on average 8.9% of their frequencies, and would be 4.1% without four-phonon scattering. Four-phonon collisions make 26% of the scattering of those that carry the heat.", "Half of the heat is carried by phonons below 94 cm⁻¹, and nine tenths below 606, in a spectrum that reaches 3455 and whose widest gap runs from 1645 to 3366. Half is carried by free paths of over 2.1 nm, in modes that hold 2.7% of the heat capacity. Half is carried by phonons that are faster than 3.3 km/s, and half by those that live longer than 0.80 ps. These medians follow whichever modes still carry the heat, so more scattering can raise them. Those figures are of the mean over directions. In the worst one, half of the heat is carried by modes that hold 0.23% of the heat capacity, and the carriers' velocities have a median component that way of 2.6 km/s, and their lifetimes a median of 1.7 ps. In the best, those are 3.1%, 3.3 km/s and 0.47 ps.", "By frequency, in steps of 100 cm⁻¹ from zero, the shares of the heat are 52, 10, 5, 4, 15, 3 and 8%, with 4% above 700. By branch, counted from the lowest at each wavevector, the first 6 carry 12, 22, 20, 2, 1 and 1%, and the other 54 together 42%.", "These are the 8 modes with the largest shares of the heat on this mesh of 294 wavevectors, each with its number of equivalent wavevectors, its frequency, speed and lifetime, and their joint share: branch 3 at q = (1/7, 1/7, 0), ×4, 76 cm⁻¹, 7.7 km/s, 2.0 ps, 3.3%; branch 3 at q = (1/7, 0, 0), ×2, 74 cm⁻¹, 7.9 km/s, 2.8 ps, 2.9%; branch 2 at q = (1/7, 1/7, 0), ×4, 41 cm⁻¹, 4.2 km/s, 5.5 ps, 2.7%; branch 3 at q = (0, 1/7, 0), ×2, 38 cm⁻¹, 5.2 km/s, 7.8 ps, 2.6%; branch 3 at q = (0, 0, 1/3), ×2, 68 cm⁻¹, 6.2 km/s, 2.7 ps, 2.3%; branch 2 at q = (1/7, 3/7, 1/3), ×8, 83 cm⁻¹, 5.5 km/s, 1.6 ps, 2.1%; branch 2 at q = (1/7, 0, 1/3), ×4, 62 cm⁻¹, 4.2 km/s, 2.8 ps, 1.7%; branch 2 at q = (1/7, 2/7, 1/3), ×8, 77 cm⁻¹, 4.2 km/s, 2.0 ps, 1.6%. The modes nearest Γ also stand for the longer waves that the mesh misses, so their shares, and those of the lowest frequencies, depend on the mesh. The four-phonon rates are sampled at random, so the lifetime and share of a mode that is scattered mostly that way can be far off.", "It would be 36% higher without four-phonon scattering, the same with one isotope of each element, and the same by relaxation times. Tunnelling between modes gives 28% of it, or 0.59 W/(m K), which is left out of the shares of the heat above. Our own correction for the longest sound waves, which phono3py's mesh samples poorly, gives 7% of the conductivity. In grains of 100 nm, whose walls scatter every phonon, it is 2.02 W/(m K), or 95% as much. That includes 0.59 W/(m K) of tunnelling, which was calculated again with the walls' scattering added to the modes' widths. Of the heat in those grains, tunnelling aside, half is carried below 101 cm⁻¹ and nine tenths below 607, and the lowest three branches carry 52%. With tunnelling, the conductivity within such a grain is 3.52 W/(m K) along a, 1.34 along b and 1.20 along c. Tunnelling isn't calculated again for the mean values without four-phonon scattering and with one isotope of each element, but is held at 0.59 W/(m K).", "By the fitted force constants, the lowest optical mode at Γ is 98 cm⁻¹, with 86% of its kinetic energy on Na; and the lowest mode of the waves that double the cell, at q = (0, 1/2, 1/2), is 51 cm⁻¹, moving the atoms mostly along a, with 59% of its kinetic energy on O (23% on O2 and 22% on O3), 20% on Al and 10% on Na. A mode can be low because its atoms are heavy, so these shares needn't show which atom is held most loosely.", "At 600 K its phonons are strongly damped. Heat then also shifts their frequencies, which is left out, and can change the value by a third or more. The widths and the four-phonon share may be too high, and the conductivity too low, since the crystal has stiff bonds, with phonons up to 3455 cm⁻¹, and where such bonds swing, as in a molecular ion, this method can overstate four-phonon scattering. Hydrogen's zero-point motion is large, and its effect on the force constants is left out. In our test, r²SCAN gave LiH 1.5 times its measured conductivity, and NaH 3 times a pressed pellet's.", "A separate calculation of its harmonic spectrum, by frozen waves, found no imaginary mode at its own wavevectors."]}, "run_times": {"this_property": ["Drawing of randomly displaced supercells: 2 s on 4 vCPUs (AMD EPYC).", "r²SCAN single point, 48 runs: from 6 s (100 atoms, 4 k-points) to 15 s (100 atoms, 6 k-points) on 16 vCPUs, summing to 7.4 min.", "r²SCAN single point, 26 runs: from 12 s (60 atoms, 4 k-points) to 19 s (80 atoms, 4 k-points) on 4 vCPUs (AMD EPYC), summing to 6.6 min.", "r²SCAN DFPT permittivity and Born charges with their ground state (20 atoms, 48 k-points, further k-points of its own for the field's response): 8 s on 16 vCPUs (AMD EPYC).", "phono3py and FourPhonon, phonon Boltzmann transport with three-phonon scattering and randomly sampled four-phonon processes, after a fit of force constants to given forces (20 atoms, 294 three-phonon q-points): 2.9 min on 16 vCPUs (Intel Xeon).", "Together these used 3.2 vCPU-hours."]}}